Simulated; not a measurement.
{"film": "amorphous InGaZnO₄", "defect": "two H in an oxygen vacancy", "method": "Plane-wave PAW DFT in VASP 6.6.1, with the potentials In_d, Ga_d_GW, Zn, O and H, at 450 eV, in a periodic amorphous cell of about 72 metal atoms, made self-consistent at the one k-point (¼, ¼, ¼). Each run begins with a rough one in PBEsol, which in a charged cell gives a BRMIX warning, as it starts from neutral atoms. Every run is a single point at a structure that r²SCAN relaxed in our DFT code, in a cell that a learned potential had quenched. A defect's structure is a minimum from a search about one site. It needn't be the lowest there, nor its charge the stable one. The cell has one defect for about 100 O, and a uniform background cancels any charge. Its O are matched to the perfect film's by the least movement, which also names any vacant site, and a distance from the defect is from the nearest of that site and its H. r²SCAN and LAK are meta-GGAs, and HSE06 is a screened hybrid. A shift is a core electron's binding energy, as XPS sees it, less its element's mean in the perfect cell. An initial-state shift has no hole, and is that of the depth of r²SCAN's 1s level, for the metals too. A shift with the hole comes from the cost in total energy of taking an electron from one atom's O 1s, In 3d, Ga 2p or Zn 2p shell and out of the cell, while the valence electrons relax, without spin, and the atoms and the other core electrons are held. That cost less the 1s level's depth is set against its mean over eight O, or two atoms of that metal, drawn at random from the perfect cell, and the difference is added to the initial-state shift. A defect's cell is aligned with the perfect one on the levels of the half of the atoms that lie furthest from the defect. The atoms described are any hydroxyl's O, the nearest metal to any H on metal and, where electrons are trapped, the nearby metal or pair of metals whose spheres gain most s electrons in r²SCAN. Beside an H, those must also match the metals that hold the electrons in our DFT code. If that leaves no O or no metal, the most changed one is added, which is that within 4 Å whose 1s level the defect moves most, up or down. In, Ga and Zn count as bonded to O within 2.65, 2.35 and 2.5 Å, and to H within 2.45, 2.2 and 2.25, and H to O within 1.3. Sites with no such form, which can be most of them, give no value. Two sites that lead to one form count once, and a quantity is over those that have it in all its methods.", "film's_making": "The film is modelled by 8 cubic, periodic and stoichiometric cells of 168 atoms, with no surface and no hydrogen of their own. A learned potential cooled each from a melt, at 10 K/ps from 1,900 to 700 K, at no pressure. r²SCAN relaxed the cells to zero pressure, though a cube keeps a shear stress of about 1 GPa, and aged them: it put a vacancy (neutral, and +2) or a proton at each O, or a hydride beside each metal atom, relaxed, undid that and relaxed again, and kept any form that was over 0.04 eV lower with no O–O or metal–metal bond. A wider search can still find lower ones. A sputtered or ALD film isn't made so, and its structure may differ.", "known_errors": "An initial-state shift can have the wrong sign beside a defect: in our first 450 or so defects, r²SCAN's hole added 0.4 to 1.0 eV at a hydroxyl, and took 0.3 to 1.0 eV from a metal with trapped electrons, 0.2 ± 0.1 from a hydride's metal and 0.1 ± 0.2 from an O beside a vacancy. Beside a charged defect that was alone, with no free carriers, the shifts would be roughly 0.2 eV higher for each positive charge and lower for each negative one, which can be 100% of them, and that isn't added. The few drawn atoms leave the zero of the shifts with a hole unsure by about 0.04 eV, or 8% of a shift of 0.5 eV. In five defects' cells, a cutoff of 600 eV or four k-points moved r²SCAN's shifts by at most 0.01 eV, or 2% of their mean size. Between gases, such shifts were within about 5% of those of PySCF with all electrons, though each metal had only two or three gases. No larger cell was tried, and no second code has repeated a film.", "lab_check": "Against hydroxyls' measured O 1s shifts in eight crystalline hydroxides and oxyhydroxides, r²SCAN's were 14% (0.16 eV) off on average, mostly too small, which passes our bar of 25%. LAK's and HSE06's were 12% off. In amorphous InGaZnO₄, ZnGa₂O₄ and ZnAl₂O₄, seven separations of O 1s from a metal's line, less the same in that metal's own oxide, were 92% (0.23 eV) off in r²SCAN, which misses that bar, though the sources themselves scatter by 0.1 to 0.3 eV. The shifts of metal–metal bonds in GaSe and InSe had the right sign and were 33% too small, but are too few for a test. No shift at a vacancy or a hydride was checked.", "summary_of": "XPS shifts", "density_g/cm³": 5.84, "cells": 8, "the Ga 2p shift of the nearest metal to an H on metal at charge +2, with the hole, in eV": {"values": 6, "how_many_of_those_are_of_a_form_that": {"leaves a lasting rearrangement of the film": 1}, "mean": {"r²SCAN": 0.35, "LAK": 0.36, "HSE06": 0.36}, "standard_deviation": {"r²SCAN": 0.21, "LAK": 0.2, "HSE06": 0.23}, "least": {"r²SCAN": 0.1, "LAK": 0.13, "HSE06": 0.1}, "most": {"r²SCAN": 0.7, "LAK": 0.67, "HSE06": 0.76}}, "the Ga 2p shift of the nearest metal to an H on metal at charge 0, with the hole, in eV": {"values": 7, "how_many_of_those_are_of_a_form_that": {"leaves a lasting rearrangement of the film": 3}, "mean": {"r²SCAN": 0.08, "LAK": 0.08, "HSE06": 0.08}, "standard_deviation": {"r²SCAN": 0.2, "LAK": 0.22, "HSE06": 0.23}, "least": {"r²SCAN": -0.29, "LAK": -0.31, "HSE06": -0.33}, "most": {"r²SCAN": 0.27, "LAK": 0.28, "HSE06": 0.32}}, "the In 3d shift of the nearest metal to an H on metal at charge +2, with the hole, in eV": {"values": 4, "how_many_of_those_are_of_a_form_that": {"relaxes to another structure in HSE06": 1}, "mean": {"r²SCAN": 0.28, "LAK": 0.27, "HSE06": 0.28}, "standard_deviation": {"r²SCAN": 0.25, "LAK": 0.25, "HSE06": 0.27}, "least": {"r²SCAN": 0.03, "LAK": 0.0, "HSE06": 0.0}, "most": {"r²SCAN": 0.52, "LAK": 0.52, "HSE06": 0.55}}, "the In 3d shift of the nearest metal to an H on metal at charge 0, with the hole, in eV": {"values": 8, "how_many_of_those_are_of_a_form_that": {"leaves a lasting rearrangement of the film": 4}, "mean": {"r²SCAN": 0.04, "LAK": 0.04, "HSE06": 0.02}, "standard_deviation": {"r²SCAN": 0.16, "LAK": 0.16, "HSE06": 0.18}, "least": {"r²SCAN": -0.22, "LAK": -0.21, "HSE06": -0.3}, "most": {"r²SCAN": 0.24, "LAK": 0.24, "HSE06": 0.22}}, "the O 1s shift of a hydroxyl's O at charge +2, with the hole, in eV": {"values": 15, "how_many_of_those_are_of_a_form_that": {"leaves a lasting rearrangement of the film": 2, "relaxes to another structure in HSE06": 1}, "mean": {"r²SCAN": 1.43, "LAK": 1.55, "HSE06": 1.44}, "standard_deviation": {"r²SCAN": 0.47, "LAK": 0.48, "HSE06": 0.48}, "least": {"r²SCAN": 0.47, "LAK": 0.61, "HSE06": 0.46}, "most": {"r²SCAN": 2.0, "LAK": 2.15, "HSE06": 2.01}, "mean_by_the_atom's_neighbours,_or_for_a_hydroxyl's_H_by_its_O's": {"InGa (4 values)": {"r²SCAN": 1.26, "LAK": 1.38, "HSE06": 1.29}, "InGaZn (3 values)": {"r²SCAN": 1.62, "LAK": 1.75, "HSE06": 1.63}}}, "the O 1s shift of the most changed O within 4 Å at charge 0, with the hole, in eV": {"values": 15, "how_many_of_those_are_of_a_form_that": {"leaves a lasting rearrangement of the film": 6, "relaxes to another structure in HSE06": 1}, "mean": {"r²SCAN": -0.14, "LAK": -0.14, "HSE06": -0.15}, "standard_deviation": {"r²SCAN": 0.56, "LAK": 0.57, "HSE06": 0.59}, "least": {"r²SCAN": -0.77, "LAK": -0.81, "HSE06": -0.81}, "most": {"r²SCAN": 1.21, "LAK": 1.22, "HSE06": 1.26}}, "the Zn 2p shift of the nearest metal to an H on metal at charge +2, with the hole, in eV": {"values": 5, "how_many_of_those_are_of_a_form_that": {"leaves a lasting rearrangement of the film": 1}, "mean": {"r²SCAN": 0.57, "LAK": 0.57, "HSE06": 0.6}, "standard_deviation": {"r²SCAN": 0.43, "LAK": 0.44, "HSE06": 0.46}, "least": {"r²SCAN": 0.15, "LAK": 0.16, "HSE06": 0.16}, "most": {"r²SCAN": 1.3, "LAK": 1.32, "HSE06": 1.38}}, "the Zn 2p shift of the nearest metal to an H on metal at charge 0, with the hole, in eV": {"values": 14, "how_many_of_those_are_of_a_form_that": {"leaves a lasting rearrangement of the film": 5, "relaxes to another structure in HSE06": 2}, "mean": {"r²SCAN": 0.16, "LAK": 0.14, "HSE06": 0.15}, "standard_deviation": {"r²SCAN": 0.3, "LAK": 0.31, "HSE06": 0.32}, "least": {"r²SCAN": -0.43, "LAK": -0.43, "HSE06": -0.48}, "most": {"r²SCAN": 0.65, "LAK": 0.68, "HSE06": 0.67}, "mean_by_the_atom's_neighbours,_or_for_a_hydroxyl's_H_by_its_O's": {"3 O and 1 H (8 values)": {"r²SCAN": 0.22, "LAK": 0.2, "HSE06": 0.23}, "4 O and 1 H (3 values)": {"r²SCAN": -0.29, "LAK": -0.3, "HSE06": -0.31}}}, "the change from the perfect film in the mean initial-state shift of the O other than a hydroxyl's within 4 Å of the defect at charge +2, in eV": {"values": 15, "how_many_of_those_are_of_a_form_that": {"leaves a lasting rearrangement of the film": 2, "relaxes to another structure in HSE06": 1}, "mean": {"r²SCAN": 0.14}, "standard_deviation": {"r²SCAN": 0.07}, "least": {"r²SCAN": 0.04}, "most": {"r²SCAN": 0.28}}, "the change from the perfect film in the mean initial-state shift of the O within 4 Å of the defect at charge 0, in eV": {"values": 15, "how_many_of_those_are_of_a_form_that": {"leaves a lasting rearrangement of the film": 6, "relaxes to another structure in HSE06": 1}, "mean": {"r²SCAN": 0.0}, "standard_deviation": {"r²SCAN": 0.06}, "least": {"r²SCAN": -0.12}, "most": {"r²SCAN": 0.08}}, "the change from the perfect film in the number of the cell's O other than a hydroxyl's with an initial-state shift of over +0.8 eV at charge +2": {"values": 15, "how_many_of_those_are_of_a_form_that": {"leaves a lasting rearrangement of the film": 2, "relaxes to another structure in HSE06": 1}, "mean": {"r²SCAN": 1.33}, "standard_deviation": {"r²SCAN": 1.95}, "least": {"r²SCAN": -1.0}, "most": {"r²SCAN": 7.0}}, "the change from the perfect film in the number of the cell's O with an initial-state shift of over +0.8 eV at charge 0": {"values": 15, "how_many_of_those_are_of_a_form_that": {"leaves a lasting rearrangement of the film": 6, "relaxes to another structure in HSE06": 1}, "mean": {"r²SCAN": 0.33}, "standard_deviation": {"r²SCAN": 0.72}, "least": {"r²SCAN": -1.0}, "most": {"r²SCAN": 2.0}}}